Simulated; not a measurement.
{"formula": "YPd4Ga8", "space_group": "I4/mmm", "property": "electric field gradients and quadrupole couplings", "method": {"name": "r²SCAN", "program": "our DFT code", "known_error": "In our tests on 74 crystals, 83 quadrupole couplings of various elements lay typically 10% from the measured ones, and within 25% four times in five, though small ones can be far off."}, "notes": ["The gradients are for atoms at rest. Vzz is the tensor's principal value of largest size. A coupling is the size of eQVzz/h, for the isotope's tabulated quadrupole moment Q (Stone, IAEA, INDC(NDS)-0833, 2021). A site's number counts its element's sites in the structure's order.", "The gradient at Pd is what is left of large parts that cancel. In our repeats of gradients over 0.3 × 10²¹ V/m² that passed our other checks, our DFT code's and VASP's sizes differed by over a quarter at 3 of 36 sites of Pd and 12 of 55 of Pt."], "caution": "Some of these results are doubtful; see the notes after them.", "values": {"sites": {"Y": {"Vzz_1e21_V_per_m2": 3.65, "asymmetry": 0.0}, "Pd": {"Vzz_1e21_V_per_m2": -3.95, "asymmetry": 0.1, "isotope": "105Pd", "quadrupole_coupling_size_MHz": 63.1, "highest_NQR_line_MHz": 18.9}, "Ga1": {"Vzz_1e21_V_per_m2": 8.16, "asymmetry": 0.26, "Vzz_axis": "along c", "isotope": "69Ga", "quadrupole_coupling_size_MHz": 33.8, "highest_NQR_line_MHz": 17.1}, "Ga2": {"Vzz_1e21_V_per_m2": 5.87, "asymmetry": 0.69, "Vzz_axis": "at right angles to c", "isotope": "69Ga", "quadrupole_coupling_size_MHz": 24.3, "highest_NQR_line_MHz": 13.1}}}, "structure": {"cell": {"a": 8.736, "c": 5.533}, "sites": [["Y", "2a", 0, 0, 0], ["Pd", "8f", 0.25, 0.25, 0.25], ["Ga", "8i", 0.3493, 0, 0], ["Ga", "8j", 0.2812, 0.5, 0]], "relaxed_in": "r²SCAN", "starting_structure": "a calculated one from the Alexandria database"}, "ground_state": {"method": "r²SCAN", "program": "our DFT code", "energy_above_hull_meV_per_atom": 55, "magnetic_order": "none"}, "notes_on_the_results": {"notes": ["By Löwdin's projections, Ga1's p orbital along the axis of Vzz holds 0.57 electrons, and the two across it 0.78 each on average; Ga2's p orbital along the axis of Vzz holds 0.65 electrons, and the two across it 0.78 each on average. These counts move charge from anions to cations, so they compare only between sites with like neighbours, and to about 0.03 electron. In our tests such counts followed large changes of a gradient, but not always those of about 10%.", "At Y and Pd, a coarser mesh of k-points may change the gradient by up to a quarter, or by 0.04 × 10²¹ V/m² where it is small."]}, "run_times": {"this_property": ["Our DFT code, r²SCAN single point with electric field gradients (13 atoms, 864 k-points): 13 s on 16 vCPUs (AMD EPYC).", "Our DFT code, r²SCAN single point with electric field gradients (13 atoms, 384 k-points): 24 s on 4 vCPUs (AMD EPYC).", "Our DFT code, r²SCAN single point (13 atoms, 384 k-points): 34 s on 4 vCPUs (AMD EPYC).", "Together these used 7.3 vCPU-minutes."]}}